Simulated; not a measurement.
{"material": "amorphous Ga₀.₅Si₀.₅O₁.₀₇N₀.₄₆ on InSb", "family": "amorphous insulators on silicon, germanium and other cubic channels", "design": {"channel": "InSb", "host": "Si", "guest": "Ga", "share": 0.5, "nitrogen": 0.3}, "what": "one cell of amorphous Ga₀.₅Si₀.₅O₁.₀₇N₀.₄₆", "formula": "Ga25N23O53Si25", "method": "Quenched from the melt with the learned potential PET-MAD, which also gave the vibrations, and relaxed with its cell in r²SCAN (our DFT code). The gap with vibrations is from one snapshot, so its difference from the gap at rest is noisy. A gap is at Γ. It passes over one filled level for every 20 anions, and up to as many empty ones that are spread over fewer than ten atoms. The optical permittivity is from r²SCAN in VASP.", "check_against_measurements": {"summary": "This method failed its check, against internal photoemission from one group on 12 channels and photoemission from seven groups on silicon. Between channels, a change in the insulator's conduction edge over the channel's valence edge was 0.68 eV off (root mean square), where 0.5 was allowed and predicting no change gives 0.70. A change of insulator was 0.69 eV off for electrons, against 0.64, and 0.87 for holes, against 0.92. Without silica, both were about twice as far off as predicting no change. Against internal photoemission, the conduction edges of insulators other than silica lay 0.5 eV too low on silicon, on average, and 0.5 eV too high on germanium. Barriers for holes were 0.7 eV too high on average, and Al₂O₃'s and HfO₂'s on silicon 0.9 to 2.3 eV too high. Nine of the alloy channels weren't compared, SiGe among them. The channel's gap, which the barrier for electrons subtracts, is unchecked, as are the density, the permittivity and the bonds.", "properties": {}}, "caveats": ["By our own rule, a cell is partly crystallised if its cations' strongest Bragg peak is over half a perfect crystal's. Glassy ones have 0.15 to 0.4 of it, and some lie between.", "The hybrid's gaps of these glasses can miss those of real films by about 2 eV either way. Silica's is 9.9 eV against a measured 8.9 (Afanas'ev and Stesmans, 2000)."], "quench_ps": 14.4, "partly_crystallised": false, "density_g_cm3": 3.451, "optical_permittivity_zz": 3.001, "gap_ev": {"r2scan": 2.857, "hse06": 3.908, "dielectric_dependent_pbe0": 5.424, "dielectric_dependent_pbe0_with_vibrations": 5.32}, "cations": {"Ga": {"anions_around": 3.92, "median_bond_angstrom": 1.889}, "Si": {"anions_around": 4.0, "median_bond_angstrom": 1.642}}, "largest_force_left_ev_angstrom": 0.037, "structure_from_learned_potential": {"lattice_angstrom": [[12.049, 0.0, 0.0], [0.0, 12.049, 0.0], [0.0, 0.0, 12.049]], "sites_fractional": [["Ga", 0.2059, 0.4989, 0.8836], ["Si", 0.2388, 0.9532, 0.5965], ["Si", 0.8541, 0.7899, 0.5654], ["O", 0.5664, 0.5577, 0.9889], ["O", 0.3481, 0.5309, 0.8542], ["O", 0.5937, 0.8573, 0.0141], ["Ga", 0.1355, 0.9606, 0.9192], ["O", 0.1769, 0.7662, 0.4242], ["N", 0.0192, 0.919, 0.2066], ["O", 0.9531, 0.035, 0.9881], ["Si", 0.2301, 0.6197, 0.1024], ["Si", 0.3718, 0.2515, 0.886], ["O", 0.7216, 0.3763, 0.9435], ["N", 0.1719, 0.0666, 0.5461], ["Si", 0.3597, 0.9943, 0.8225], ["Si", 0.7582, 0.4159, 0.8237], ["Ga", 0.5704, 0.835, 0.7473], ["O", 0.4814, 0.4673, 0.6982], ["Si", 0.4449, 0.1957, 0.4585], ["O", 0.4931, 0.7904, 0.2031], ["Si", 0.1647, 0.3941, 0.6472], ["Si", 0.3372, 0.0456, 0.042], ["N", 0.6113, 0.5601, 0.5352], ["Ga", 0.5812, 0.4254, 0.4531], ["N", 0.1542, 0.2847, 0.1249], ["N", 0.6975, 0.7783, 0.841], ["O", 0.5251, 0.8804, 0.4008], ["O", 0.1995, 0.0921, 0.3146], ["Si", 0.7934, 0.7507, 0.1599], ["N", 0.5787, 0.2612, 0.1353], ["N", 0.5649, 0.458, 0.3046], ["Si", 0.0851, 0.7725, 0.5179], ["N", 0.0543, 0.0468, 0.7896], ["O", 0.4103, 0.9367, 0.064], ["O", 0.7767, 0.8414, 0.2714], ["Si", 0.1586, 0.6369, 0.6847], ["O", 0.0875, 0.2283, 0.4447], ["N", 0.3632, 0.1102, 0.9133], ["N", 0.1314, 0.5025, 0.7408], ["O", 0.364, 0.1322, 0.1428], ["O", 0.6102, 0.6903, 0.3516], ["Ga", 0.9889, 0.494, 0.8376], ["Si", 0.7215, 0.1117, 0.8197], ["O", 0.7394, 0.7573, 0.5048], ["O", 0.6262, 0.1772, 0.8839], ["Si", 0.7117, 0.8732, 0.9498], ["Ga", 0.8214, 0.429, 0.4195], ["Ga", 0.6329, 0.5175, 0.676], ["N", 0.723, 0.5555, 0.798], ["Ga", 0.613, 0.2827, 0.991], ["Ga", 0.998, 0.9482, 0.6763], ["Si", 0.4191, 0.3532, 0.6547], ["O", 0.0464, 0.217, 0.9296], ["O", 0.9124, 0.7037, 0.2016], ["O", 0.0954, 0.4222, 0.5365], ["O", 0.0845, 0.426, 0.9512], ["O", 0.9495, 0.3773, 0.3765], ["O", 0.3123, 0.2142, 0.4599], ["Ga", 0.1485, 0.8686, 0.1346], ["O", 0.3972, 0.6962, 0.3867], ["O", 0.0733, 0.655, 0.583], ["Ga", 0.944, 0.9038, 0.0651], ["Ga", 0.8272, 0.6808, 0.7994], ["O", 0.7207, 0.0279, 0.4339], ["O", 0.1626, 0.6265, 0.977], ["O", 0.274, 0.9098, 0.8791], ["Ga", 0.3971, 0.6008, 0.7225], ["Ga", 0.945, 0.8196, 0.2963], ["N", 0.2881, 0.6491, 0.6301], ["Ga", 0.6189, 0.644, 0.8846], ["Ga", 0.5215, 0.1345, 0.1962], ["N", 0.7782, 0.5655, 0.3737], ["O", 0.585, 0.9043, 0.6061], ["O", 0.8873, 0.3976, 0.7937], ["O", 0.3994, 0.2627, 0.7533], ["Si", 0.2136, 0.393, 0.2049], ["O", 0.2217, 0.7394, 0.1577], ["Si", 0.5235, 0.8955, 0.1225], ["O", 0.3447, 0.3766, 0.2029], ["Ga", 0.4346, 0.4958, 0.9798], ["Ga", 0.6634, 0.2544, 0.6108], ["N", 0.0645, 0.8336, 0.9784], ["Si", 0.1297, 0.3019, 0.9877], ["Si", 0.9662, 0.1179, 0.8871], ["O", 0.9565, 0.7891, 0.4617], ["O", 0.6826, 0.3667, 0.717], ["Ga", 0.667, 0.5592, 0.2534], ["O", 0.7176, 0.3392, 0.4875], ["Ga", 0.3098, 0.7371, 0.5001], ["Ga", 0.15, 0.1333, 0.6872], ["O", 0.3518, 0.5767, 0.074], ["Ga", 0.1952, 0.1397, 0.1735], ["N", 0.1975, 0.0167, 0.0654], ["Ga", 0.7307, 0.0044, 0.5812], ["O", 0.4777, 0.0723, 0.505], ["O", 0.4569, 0.3389, 0.949], ["N", 0.8072, 0.836, 0.0454], ["O", 0.7276, 0.9874, 0.8783], ["Si", 0.4966, 0.7621, 0.3335], ["O", 0.1345, 0.2785, 0.7062], ["O", 0.1705, 0.5143, 0.1617], ["Si", 0.6904, 0.6417, 0.4532], ["O", 0.4778, 0.9418, 0.7985], ["O", 0.2874, 0.0308, 0.7086], ["O", 0.1668, 0.3896, 0.3308], ["N", 0.6986, 0.1202, 0.677], ["Si", 0.0729, 0.3582, 0.4192], ["N", 0.1203, 0.87, 0.6166], ["O", 0.25, 0.3118, 0.9153], ["N", 0.8582, 0.9194, 0.6204], ["Ga", 0.6763, 0.9527, 0.3164], ["O", 0.8499, 0.1592, 0.837], ["O", 0.8785, 0.6986, 0.6577], ["Ga", 0.4919, 0.352, 0.2252], ["O", 0.4925, 0.2144, 0.3346], ["O", 0.7021, 0.6551, 0.144], ["O", 0.516, 0.6873, 0.7626], ["N", 0.3529, 0.8864, 0.5477], ["Si", 0.4815, 0.9376, 0.5194], ["O", 0.2972, 0.3955, 0.6176], ["Si", 0.0697, 0.7108, 0.9106], ["Si", 0.1944, 0.1478, 0.4348], ["N", 0.5856, 0.9955, 0.1998], ["O", 0.1378, 0.7168, 0.792], ["N", 0.5043, 0.2997, 0.548], ["N", 0.951, 0.6369, 0.8863]]}, "structure_after_r2scan": {"lattice_angstrom": [[12.109, 0.011, -0.065], [0.011, 12.038, 0.068], [-0.065, 0.068, 11.935]], "sites_fractional": [["Ga", 0.2062, 0.5013, 0.8852], ["Si", 0.2373, 0.9548, 0.5963], ["Si", 0.8528, 0.7893, 0.5659], ["O", 0.5685, 0.5471, 0.9915], ["O", 0.3481, 0.5272, 0.8548], ["O", 0.5946, 0.8573, 0.0141], ["Ga", 0.1358, 0.9612, 0.9184], ["O", 0.174, 0.7685, 0.4222], ["N", 0.02, 0.9171, 0.2072], ["O", 0.9539, 0.0375, 0.9894], ["Si", 0.2339, 0.622, 0.1022], ["Si", 0.3717, 0.2505, 0.8865], ["O", 0.7281, 0.3698, 0.9455], ["N", 0.1687, 0.0685, 0.546], ["Si", 0.3596, 0.9937, 0.8227], ["Si", 0.7614, 0.4138, 0.8251], ["Ga", 0.5685, 0.8322, 0.7502], ["O", 0.482, 0.467, 0.6984], ["Si", 0.4437, 0.1964, 0.4595], ["O", 0.4911, 0.7898, 0.2021], ["Si", 0.1661, 0.3965, 0.6469], ["Si", 0.3368, 0.0446, 0.0423], ["N", 0.6118, 0.5607, 0.5362], ["Ga", 0.5814, 0.4269, 0.4528], ["N", 0.1539, 0.2848, 0.1257], ["N", 0.6962, 0.7751, 0.8431], ["O", 0.521, 0.8804, 0.4015], ["O", 0.2022, 0.0916, 0.3154], ["Si", 0.7945, 0.7504, 0.1609], ["N", 0.5817, 0.2601, 0.1374], ["N", 0.563, 0.4591, 0.3021], ["Si", 0.0842, 0.7746, 0.5173], ["N", 0.0535, 0.0484, 0.789], ["O", 0.4101, 0.9355, 0.0623], ["O", 0.7783, 0.841, 0.2719], ["Si", 0.159, 0.6388, 0.6847], ["O", 0.0879, 0.2312, 0.4403], ["N", 0.3636, 0.1092, 0.9131], ["N", 0.1324, 0.5038, 0.7405], ["O", 0.3648, 0.1304, 0.1436], ["O", 0.6079, 0.6913, 0.3509], ["Ga", 0.9905, 0.4956, 0.836], ["Si", 0.7214, 0.1107, 0.8194], ["O", 0.7391, 0.7585, 0.5024], ["O", 0.6276, 0.1751, 0.8856], ["Si", 0.7118, 0.8716, 0.9496], ["Ga", 0.8212, 0.4294, 0.4174], ["Ga", 0.633, 0.5172, 0.6786], ["N", 0.7236, 0.5533, 0.8021], ["Ga", 0.6151, 0.2815, 0.9916], ["Ga", 0.9979, 0.9494, 0.6748], ["Si", 0.4189, 0.3545, 0.6543], ["O", 0.0466, 0.2183, 0.9274], ["O", 0.912, 0.7013, 0.2048], ["O", 0.0961, 0.4243, 0.5349], ["O", 0.0863, 0.4267, 0.951], ["O", 0.9506, 0.3833, 0.3734], ["O", 0.3117, 0.2147, 0.462], ["Ga", 0.1484, 0.8687, 0.1362], ["O", 0.3957, 0.6961, 0.3875], ["O", 0.0723, 0.6566, 0.5824], ["Ga", 0.9445, 0.9051, 0.0643], ["Ga", 0.8258, 0.679, 0.8013], ["O", 0.7178, 0.0259, 0.4344], ["O", 0.1648, 0.629, 0.9765], ["O", 0.2725, 0.9102, 0.8786], ["Ga", 0.3967, 0.5994, 0.7232], ["Ga", 0.9458, 0.8183, 0.2972], ["N", 0.2872, 0.651, 0.6309], ["Ga", 0.6196, 0.6392, 0.8893], ["Ga", 0.5206, 0.1335, 0.1964], ["N", 0.7753, 0.5657, 0.3723], ["O", 0.5827, 0.902, 0.6078], ["O", 0.8895, 0.3989, 0.7923], ["O", 0.3985, 0.2623, 0.7526], ["Si", 0.2156, 0.3926, 0.2035], ["O", 0.224, 0.7403, 0.1593], ["Si", 0.5234, 0.8948, 0.1214], ["O", 0.346, 0.3751, 0.1984], ["Ga", 0.4339, 0.4928, 0.9829], ["Ga", 0.6636, 0.2548, 0.6107], ["N", 0.0645, 0.8347, 0.9785], ["Si", 0.1302, 0.3019, 0.9868], ["Si", 0.9662, 0.1194, 0.8858], ["O", 0.955, 0.7912, 0.4626], ["O", 0.6844, 0.366, 0.7176], ["Ga", 0.6634, 0.5614, 0.2511], ["O", 0.7177, 0.3391, 0.4862], ["Ga", 0.3074, 0.7391, 0.4989], ["Ga", 0.1501, 0.1346, 0.6873], ["O", 0.3558, 0.5821, 0.0733], ["Ga", 0.196, 0.1395, 0.173], ["N", 0.1982, 0.0165, 0.0657], ["Ga", 0.7286, 0.002, 0.583], ["O", 0.4778, 0.0728, 0.5067], ["O", 0.4577, 0.3362, 0.9498], ["N", 0.8088, 0.8362, 0.0455], ["O", 0.7287, 0.9849, 0.8755], ["Si", 0.4943, 0.7625, 0.3343], ["O", 0.1366, 0.2799, 0.7057], ["O", 0.1749, 0.5145, 0.1582], ["Si", 0.6901, 0.6421, 0.4527], ["O", 0.4758, 0.9389, 0.7992], ["O", 0.2874, 0.0325, 0.7079], ["O", 0.1703, 0.3924, 0.3305], ["N", 0.6968, 0.119, 0.6763], ["Si", 0.0738, 0.3619, 0.4164], ["N", 0.1194, 0.8719, 0.6152], ["O", 0.2506, 0.3094, 0.9165], ["N", 0.8572, 0.9178, 0.6225], ["Ga", 0.6772, 0.9505, 0.3156], ["O", 0.8489, 0.1596, 0.836], ["O", 0.8748, 0.6946, 0.6573], ["Ga", 0.493, 0.3506, 0.2245], ["O", 0.4903, 0.214, 0.3345], ["O", 0.7016, 0.6573, 0.1413], ["O", 0.5148, 0.6845, 0.7669], ["N", 0.3502, 0.8882, 0.5467], ["Si", 0.4791, 0.9377, 0.5204], ["O", 0.2977, 0.399, 0.6169], ["Si", 0.0695, 0.7122, 0.9104], ["Si", 0.1937, 0.15, 0.4346], ["N", 0.585, 0.9944, 0.1992], ["O", 0.1358, 0.7191, 0.7909], ["N", 0.5034, 0.3012, 0.5476], ["N", 0.9522, 0.6372, 0.887]]}, "run_times": ["r²SCAN and HSE06 on the channel's crystal in our DFT code (8 atoms): 59 s on 16 vCPUs (AMD EPYC).", "melt, quench and vibrations of the glass with PET-MAD, 6 runs (126 atoms): 2,041 to 3,072 s each on 4 vCPUs (AMD EPYC).", "r²SCAN relaxation of the glass in our DFT code, 6 runs (126 atoms): 145 to 223 s each on 16 vCPUs (AMD EPYC).", "levels of the glass in our DFT code, once with HSE06 and twice with dielectric-dependent PBE0, 6 runs (126 atoms): 369 to 1,123 s each on 16 vCPUs (AMD EPYC, Intel Xeon).", "melt and quench of the insulator on the channel with PET-MAD, 10 runs (315 atoms): 824 to 2,307 s each on 16 vCPUs (AMD EPYC, Intel Xeon).", "r²SCAN relaxation of the stack in our DFT code, 10 runs (315 atoms): 440 to 1,023 s each on 16 vCPUs (AMD EPYC, Intel Xeon)."]}